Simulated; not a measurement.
{"formula": "CaAs2O6", "space_group": "P6_3/mcm", "property": "infrared spectrum", "method": {"name": "r²SCAN, from the harmonic vibrations at Γ and the Born charges", "program": "dft", "known_error": "In our tests of r²SCAN on 200 measured infrared and Raman lines of 41 crystals, half of the frequencies were within 1.6% and nine in ten within 7%, soft ones worst, but no intensity was compared with a measurement."}, "notes": ["Only a few kinds of bond are examined in naming a mode's motion, so it may also stretch others.", "The lines are at their harmonic, transverse frequencies. Stability away from Γ wasn't calculated. Intensities are areas, averaged over directions and for a mole of the formula as it's written. A relative one has the largest as 100, and is null where symmetry forbids the line. Brackets give the direction of the field that is absorbed. Only the main shares of the kinetic energy are given.", "The remaining notes are on the crystal's structure and ground state.", "The gap in r²SCAN is typically 20 to 30% too narrow, by our tests."], "structure": {"cell": {"a": 4.831, "c": 10.293}, "sites": [["Ca", "2a", 0, 0, 0.25], ["As", "4d", "1/3", "2/3", 0], ["O", "12k", 0.3762, 0, 0.1]], "relaxed_in": "r²SCAN", "starting_structure": "a guess, made by putting other elements into another crystal's structure, and relaxing or resizing it with learned potentials"}, "values": {"infrared_active_lines": 7, "strongest_line_cm-1": 549, "its_intensity_km_per_mol": 2492, "total_intensity_km_per_mol": 5922, "highest_polar_longitudinal_frequency_cm-1": 787, "lines": [{"frequency_cm-1": 65, "symmetry": "E2u", "relative_intensity": null, "raman_active": false, "kinetic_energy": "As 60%, O 40%"}, {"frequency_cm-1": 134, "symmetry": "B1u", "relative_intensity": null, "raman_active": false, "kinetic_energy": "As 61%, O 39%"}, {"frequency_cm-1": 178, "symmetry": "E2g", "relative_intensity": null, "raman_active": true, "kinetic_energy": "Ca 98%"}, {"frequency_cm-1": 197, "symmetry": "E1u (⊥ c)", "relative_intensity": 11, "raman_active": false, "kinetic_energy": "Ca 85%"}, {"frequency_cm-1": 208, "symmetry": "B1g", "relative_intensity": null, "raman_active": false, "kinetic_energy": "As 97%"}, {"frequency_cm-1": 212, "symmetry": "A2g", "relative_intensity": null, "raman_active": false, "kinetic_energy": "As 97%"}, {"frequency_cm-1": 220, "symmetry": "A2u (∥ c)", "relative_intensity": 11, "raman_active": false, "kinetic_energy": "Ca 66%, O 32%"}, {"frequency_cm-1": 261, "symmetry": "E1g", "relative_intensity": null, "raman_active": true, "kinetic_energy": "O 100%"}, {"frequency_cm-1": 275, "symmetry": "E2g", "relative_intensity": null, "raman_active": true, "kinetic_energy": "O 99%"}, {"frequency_cm-1": 300, "symmetry": "B2g", "relative_intensity": null, "raman_active": false, "kinetic_energy": "Ca 97%"}, {"frequency_cm-1": 338, "symmetry": "B1u", "relative_intensity": null, "raman_active": false, "kinetic_energy": "O 94%"}, {"frequency_cm-1": 348, "symmetry": "A2u (∥ c)", "relative_intensity": 4, "raman_active": false, "kinetic_energy": "O 74%, Ca 20%"}, {"frequency_cm-1": 356, "symmetry": "E2u", "relative_intensity": null, "raman_active": false, "kinetic_energy": "O 77%, As 23%"}, {"frequency_cm-1": 367, "symmetry": "E1u (⊥ c)", "relative_intensity": 74, "raman_active": false, "kinetic_energy": "O 75%, As 24%"}, {"frequency_cm-1": 377, "symmetry": "B2g", "relative_intensity": null, "raman_active": false, "kinetic_energy": "O 99%"}, {"frequency_cm-1": 387, "symmetry": "A1g", "relative_intensity": null, "raman_active": true, "kinetic_energy": "O 100%"}, {"frequency_cm-1": 412, "symmetry": "E1g", "relative_intensity": null, "raman_active": true, "kinetic_energy": "As 94%"}, {"frequency_cm-1": 416, "symmetry": "E2g", "relative_intensity": null, "raman_active": true, "kinetic_energy": "As 92%"}, {"frequency_cm-1": 511, "symmetry": "E1g", "relative_intensity": null, "raman_active": true, "kinetic_energy": "O 97%", "motion": "stretches As–O"}, {"frequency_cm-1": 523, "symmetry": "E2g", "relative_intensity": null, "raman_active": true, "kinetic_energy": "O 96%", "motion": "stretches As–O"}, {"frequency_cm-1": 532, "symmetry": "E2u", "relative_intensity": null, "raman_active": false, "kinetic_energy": "O 83%, As 17%", "motion": "stretches As–O"}, {"frequency_cm-1": 549, "symmetry": "E1u (⊥ c)", "relative_intensity": 100, "raman_active": false, "kinetic_energy": "O 86%", "motion": "stretches As–O"}, {"frequency_cm-1": 600, "symmetry": "E2u", "relative_intensity": null, "raman_active": false, "kinetic_energy": "O 100%", "motion": "stretches As–O"}, {"frequency_cm-1": 607, "symmetry": "E1u (⊥ c)", "relative_intensity": 0, "raman_active": false, "kinetic_energy": "O 99%", "motion": "stretches As–O"}, {"frequency_cm-1": 643, "symmetry": "B1g", "relative_intensity": null, "raman_active": false, "kinetic_energy": "O 97%", "motion": "stretches As–O"}, {"frequency_cm-1": 648, "symmetry": "A2g", "relative_intensity": null, "raman_active": false, "kinetic_energy": "O 97%", "motion": "stretches As–O"}, {"frequency_cm-1": 668, "symmetry": "A2u (∥ c)", "relative_intensity": 37, "raman_active": false, "kinetic_energy": "O 60%, As 39%", "motion": "stretches As–O"}, {"frequency_cm-1": 700, "symmetry": "A1u", "relative_intensity": null, "raman_active": false, "kinetic_energy": "O 100%", "motion": "stretches As–O"}, {"frequency_cm-1": 703, "symmetry": "B2u", "relative_intensity": null, "raman_active": false, "kinetic_energy": "O 100%", "motion": "stretches As–O"}, {"frequency_cm-1": 746, "symmetry": "A1g", "relative_intensity": null, "raman_active": true, "kinetic_energy": "O 100%", "motion": "stretches As–O"}, {"frequency_cm-1": 748, "symmetry": "B2g", "relative_intensity": null, "raman_active": false, "kinetic_energy": "O 98%", "motion": "stretches As–O"}, {"frequency_cm-1": 752, "symmetry": "E1g", "relative_intensity": null, "raman_active": true, "kinetic_energy": "O 98%", "motion": "stretches As–O"}, {"frequency_cm-1": 759, "symmetry": "E2g", "relative_intensity": null, "raman_active": true, "kinetic_energy": "O 97%", "motion": "stretches As–O"}, {"frequency_cm-1": 785, "symmetry": "B1u", "relative_intensity": null, "raman_active": false, "kinetic_energy": "O 68%, As 32%", "motion": "stretches As–O"}]}, "ground_state": {"method": "r²SCAN", "program": "dft", "energy_above_hull_meV_per_atom": 6, "magnetic_order": "none"}, "notes_on_the_results": {"notes": ["By symmetry, the optical modes are 2A1g + 4E1g + 5E2g, seen in Raman spectra alone; 3A2u + 4E1u, seen in infrared spectra alone; and A1u + 2A2g + 2B1g + 3B1u + 3B2g + B2u + 4E2u, seen in neither.", "The Born charges, as means over directions and each element's atoms, are 2.61 for Ca, 4.19 for As and −1.83 for O. A line's dipole needn't follow from the mean Born charges, since their principal values run from 2.81 to 4.89 for As and from −2.41 to −1.18 for O.", "The remaining notes are on the crystal's structure and ground state.", "The crystal lies 6 meV per atom above another structure of this formula, one from the Materials Project in space group P-31m."]}, "run_times": {"this_property": ["r²SCAN DFPT Γ-point phonons, permittivity and Born charges with their ground state (18 atoms, 75 k-points, further k-points of its own for the field's response): 72 s on 16 vCPUs (Intel Xeon)."]}}